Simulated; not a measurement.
{"layers_of": "Br", "formula": "Br", "series": "Only the coverage changes.", "face": "γ-TiAl(110)", "about": "Part of a network of reactions for the thermal atomic layer deposition of TiAl on itself. The slab was cut from the crystal at rev-vdW-DF2's lattice (a = 2.808, c = 4.064 Å), and is 8.4 Å thick, with its lowest 57% of atoms held and Al outermost. Its indices are those of the usual four-atom cell, whose a is √2 times that one. In rev-vdW-DF2 it had the lowest surface energy, by only 1 to 3%, of 8 endings of 5 low-index faces that aren't polar, each in its smallest cell, at chemical potentials midway between those of the film's equilibria with its two neighbouring solids. In rev-vdW-DF2's tests of this slab with Cl, CO and an adatom, a finer k-mesh than the energies' moved an energy of adsorption by up to 0.02 eV (1.3%), a wider cell (where the site was the same) by 0.02 eV (1.4%), and more held layers by 0.09 eV (6.0%), where the percentages are of those energies' mean size. The film is taken to be this form of the crystal, though it may grow in another, or be amorphous. The clean slab has no moment in rev-vdW-DF2, but r²SCAN+rVV10 has a magnetic state that is 5 meV an atom lower, which isn't used.", "method": "Plane-wave PAW DFT in our DFT code. rev-vdW-DF2 made the structures and vibrations, from starts that learned potentials proposed, and r²SCAN+rVV10, optB88-vdW and RPBE are single points on those structures. optB88-vdW is close kin to rev-vdW-DF2, so their agreement shows little. RPBE has no dispersion, so it binds large fragments too weakly, to the slab and to each other. A star marks what is adsorbed. Energies are electronic, with no zero-point energy unless they say so. PET-MAD ran with D3 dispersion. The slab is Al48Ti36, with its lowest 48 atoms held, in a cell of 1.37 nm² by 25 Å, with a dipole correction. Its k-mesh is 2×2 shifted for structures and 3×3 for energies, which are extrapolated from a Gaussian smearing of 0.2 eV. Each energy had a search for lower electronic states. rev-vdW-DF2's also tested for a magnet, and the other methods have spin only where it found one. Each layer is the lowest that was found with every copy whole and touching the slab, and with no atom of the slab over about 1.8 Å from its site. It has to repeat with the cell, so an order that doesn't fit is missed. Copies may not come within bonding distance, of about 1.25 single bonds, except by metal, Si or B atoms, or as bare P. Nothing here tests a layer against breaking up, or against a compound of the film.", "known_errors": ["Against 9 binding energies of H, O and small molecules on Ru, Rh and Ir, derived from measurements, the mean absolute error was 0.33 eV (29% of the mean size) in rev-vdW-DF2, 0.49 (43%) in r²SCAN+rVV10, 0.33 (29%) in optB88-vdW and 0.29 (25%) in RPBE. In rev-vdW-DF2, all of them were too strong. RPBE's error is mostly that of NH₃ and two alkanes, which it binds too weakly or not at all. In rev-vdW-DF2, 7 differences between them of over 0.2 eV (0.61 on average) were 25% off, and 100% had the right sign. So rev-vdW-DF2 missed our pass mark (0.2 eV and 25%, with differences under 50% off and 85% right in sign). Trends between faces are barely tested. No measured case had a halogen, a precursor or a large ligand, or was on Mo or a compound.", "Against the 7 densest layers seen in vacuum on Ru and Rh, the mean absolute error was 0.10 of a layer (17% of the mean size) in rev-vdW-DF2, 0.14 (23%) in r²SCAN+rVV10, 0.10 (17%) in optB88-vdW and 0.08 (14%) in RPBE. Ours end where one more molecule binds by under 30 kT, partly at assumed temperatures, and Cl's and Br's were 56% and 31% too dense in rev-vdW-DF2, though slow sticking may limit the measured ones. Against 2 measured falls of binding with coverage on Ru, the mean absolute error was 0.18 eV (41% of the mean size) in rev-vdW-DF2, 0.15 (34%) in r²SCAN+rVV10, 0.18 (40%) in optB88-vdW and 0.07 (16%) in RPBE. So rev-vdW-DF2 met our pass mark (20% in the layers, and 0.2 eV and 50% in the falls). No measured case was of a large ligand, or on Mo or a compound.", "For 42 random fragments and faces, a search twice as long from another seed differed by 0.010 eV a copy on average over 216 counts (4% of their mean change with coverage), and 0.24 at worst, where no atom of the slab had moved by over 0.8 Å. Where one had, it was 0.037 eV a copy on average over 69 counts (11% of their mean change with coverage), and 0.23 at worst.", "In 54 random cases with no spin in the narrower cells, VASP's r²SCAN+rVV10 gave the changes in a copy's mean energy with coverage within 0.011 eV of this program's on average (2.4% of their mean size), and 0.05 eV at worst."], "search": "At each count the learned potential PET-MAD began 64 to 128 relaxations, of ordered and random arrangements and of changes to the lowest. Another learned potential also ranked the lowest, with short anneals. DFT relaxed up to 4 of each count, and a lower one may exist.", "reaction": "½ Br2(g) → Br*", "how_to_read": "A further copy's energy is the mean for those added since the row before. Structures have z from the clean slab's highest atom. Only the last listed copy vibrates, with everything else still, and it needn't be a typical one.", "clean_face_in_rev-vdW-DF2": {"sides_Å": [[12.19, 0.0], [-4.06, 11.23]], "repeats_of_its_smallest_cell": 12, "work_function_eV": 4.29, "highest_atoms_Å": "Ti 6.10 0.00 -1.32; Ti 2.03 0.00 -1.32; Ti 10.16 0.00 -1.32; Ti 6.09 2.81 -1.32; Ti 2.03 2.81 -1.32; Ti 10.16 2.81 -1.32; Ti 6.09 5.62 -1.32; Ti 2.03 5.62 -1.32; Ti -2.03 5.62 -1.32; Ti 6.09 8.43 -1.32; Ti 2.03 8.43 -1.32; Ti -2.03 8.42 -1.32; Al 8.13 1.40 0.00; Al 4.06 1.40 0.00; Al 0.00 1.40 0.00; Al 8.13 4.21 0.00; Al 4.06 4.21 0.00; Al 0.00 4.21 0.00; Al 8.13 7.02 0.00; Al 4.06 7.02 0.00; Al 0.00 7.02 0.00; Al 8.13 9.83 0.00; Al 4.06 9.83 0.00; Al 0.00 9.83 0.00"}, "layers": [{"copies": 1, "per_nm²": 0.7, "each_further_copy_eV": {"rev-vdW-DF2": -1.88, "r²SCAN+rVV10": -1.99, "optB88-vdW": -1.92, "RPBE": -1.61, "range": "0.38 eV, 21% of their mean size (0.11 eV without RPBE)", "signs": "agree"}, "in_rev-vdW-DF2": {"copies_by_their_bonds": {"Br to 2 Al": 1}, "bonds_to_the_slab_Å": {"Br–Al": "2.57"}, "mean_bader_charge_e": -0.81, "work_function_eV": 4.46, "largest_move_of_a_slab_atom_Å": 0.08, "the_last_copy's_wavenumbers_cm-1": "37 61 136", "structure_Å": "Br 8.13 8.42 2.18"}}, {"copies": 4, "per_nm²": 2.9, "each_further_copy_eV": {"rev-vdW-DF2": -1.89, "r²SCAN+rVV10": -2.02, "optB88-vdW": -1.93, "RPBE": -1.59, "range": "0.43 eV, 23% of their mean size (0.13 eV without RPBE)", "signs": "agree"}, "mean_of_all_copies_eV": {"rev-vdW-DF2": -1.89, "r²SCAN+rVV10": -2.01, "optB88-vdW": -1.93, "RPBE": -1.59}, "in_rev-vdW-DF2": {"copies_by_their_bonds": {"Br to 2 Al": 4}, "bonds_to_the_slab_Å": {"Br–Al": "2.54 to 2.56"}, "to_the_nearest_other_copy_Å": "4.06 to 5.63", "mean_bader_charge_e": -0.79, "work_function_eV": 4.79, "largest_move_of_a_slab_atom_Å": 0.08, "the_last_copy's_wavenumbers_cm-1": "48 66 141", "structure_Å": "Br 8.12 2.81 2.18; Br 0.00 8.42 2.15; Br 4.06 8.41 2.16; Br 8.12 8.44 2.16"}}, {"copies": 6, "per_nm²": 4.4, "mean_of_all_copies_eV": {"rev-vdW-DF2": -1.91, "r²SCAN+rVV10": -2.03, "optB88-vdW": -1.96, "RPBE": -1.57}, "in_rev-vdW-DF2": {"copies_by_their_bonds": {"Br to 2 Al": 4, "Br to 1 Al": 1, "Br to 1 Al and 2 Ti": 1}, "bonds_to_the_slab_Å": {"Br–Al": "2.32 to 2.56", "Br–Ti": "2.69"}, "to_the_nearest_other_copy_Å": "3.50 to 4.07", "mean_bader_charge_e": -0.78, "work_function_eV": 4.96, "largest_move_of_a_slab_atom_Å": 1.16, "the_last_copy_is_bonded": "Br to 1 Al and 2 Ti", "the_last_copy's_wavenumbers_cm-1": "93 98 151", "structure_Å": "Br -0.80 9.92 2.95; Br 7.90 8.40 2.16; Br 4.06 2.80 2.12; Br 0.01 2.83 2.13; Br 8.13 2.77 2.15; Br 2.14 9.86 1.04"}}, {"copies": 8, "per_nm²": 5.8, "mean_of_all_copies_eV": {"rev-vdW-DF2": -1.92, "r²SCAN+rVV10": -2.03, "optB88-vdW": -1.97, "RPBE": -1.55}, "in_rev-vdW-DF2": {"copies_by_their_bonds": {"Br to 2 Al": 4, "Br to 1 Al": 2, "Br to 1 Al and 2 Ti": 2}, "bonds_to_the_slab_Å": {"Br–Al": "2.31 to 3.02", "Br–Ti": "2.55 to 2.78"}, "to_the_nearest_other_copy_Å": "3.30 to 4.06", "mean_bader_charge_e": -0.76, "work_function_eV": 5.15, "largest_move_of_a_slab_atom_Å": 1.45, "the_last_copy_is_bonded": "Br to 2 Al", "the_last_copy's_wavenumbers_cm-1": "47 72 143", "structure_Å": "Br 4.96 1.06 2.97; Br -0.81 4.21 2.94; Br 8.13 8.48 2.10; Br 7.04 4.44 2.55; Br 0.00 8.43 2.09; Br 1.88 1.22 1.08; Br 2.34 4.48 0.98; Br 4.00 8.31 2.07"}}, {"copies": 10, "per_nm²": 7.3, "mean_of_all_copies_eV": {"rev-vdW-DF2": -1.9, "r²SCAN+rVV10": -2.02, "optB88-vdW": -1.96, "RPBE": -1.5}, "in_rev-vdW-DF2": {"copies_by_their_bonds": {"Br to 2 Al": 4, "Br to 1 Al": 3, "Br to 1 Al and 2 Ti": 2, "Br to 1 Al and 1 Ti": 1}, "bonds_to_the_slab_Å": {"Br–Al": "2.31 to 2.69", "Br–Ti": "2.56 to 2.72"}, "to_the_nearest_other_copy_Å": "3.23 to 3.86", "mean_bader_charge_e": -0.75, "work_function_eV": 5.24, "largest_move_of_a_slab_atom_Å": 1.26, "the_last_copy_is_bonded": "Br to 1 Al", "the_last_copy's_wavenumbers_cm-1": "34 57 181", "structure_Å": "Br 2.35 1.12 0.92; Br 4.11 11.24 2.21; Br -0.46 5.81 2.33; Br -2.55 9.14 1.36; Br 2.23 4.35 0.89; Br 7.95 5.64 2.15; Br 5.08 2.82 2.54; Br 0.61 9.70 2.92; Br 4.14 7.00 2.57; Br 11.60 1.62 2.94"}}, {"copies": 13, "per_nm²": 9.5, "mean_of_all_copies_eV": {"rev-vdW-DF2": -1.81, "r²SCAN+rVV10": -1.94, "optB88-vdW": -1.87, "RPBE": -1.36}, "in_rev-vdW-DF2": {"copies_by_their_bonds": {"Br to 2 Al": 4, "Br to 1 Al": 4, "Br to 1 Al and 2 Ti": 2, "Br to 3 Al": 1, "Br to 3 Al and 2 Ti": 1, "Br to 1 Al and 1 Ti": 1}, "bonds_to_the_slab_Å": {"Br–Al": "2.30 to 2.98", "Br–Ti": "2.53 to 2.71"}, "to_the_nearest_other_copy_Å": "3.20 to 3.62", "mean_bader_charge_e": -0.75, "work_function_eV": 5.35, "largest_move_of_a_slab_atom_Å": 1.78, "the_last_copy_is_bonded": "Br to 1 Al", "the_last_copy's_wavenumbers_cm-1": "70 88 178", "structure_Å": "Br 4.65 10.74 2.50; Br -1.82 9.87 0.79; Br 6.69 1.65 0.84; Br 9.61 3.50 1.07; Br 7.29 8.21 2.62; Br 6.83 4.44 3.19; Br -2.30 6.71 0.84; Br 3.71 2.72 2.09; Br 0.15 7.38 2.95; Br 0.95 10.74 2.93; Br 3.66 6.89 2.53; Br 12.09 0.49 2.35; Br 0.42 3.90 2.86"}}], "denser_layers": "With 14 copies DFT's relaxations left no such layer: one of the slab's atoms left its site (4 starts). So the last row is where the search ended, and a real layer may saturate before or after it.", "lower_structures": ["In rev-vdW-DF2, with 13 in the cell, a start in which one of the slab's atoms left its site ended 0.64 eV a cell lower, so that layer is at best metastable."], "whether_the_methods_agree_on_further_copies": {"margin_eV": 0.05, "on_each_member's_sign": {"agree": 2, "disagree": 0}, "on_each_pair's_order": {"agree": 0, "disagree": 0, "too_close_to_tell": 1}}, "doubts": ["Some of these results are doubtful; see the notes after them."], "notes_on_the_results": {"doubts": ["The layer of 12 has no energy. In DFT one of the slab's atoms left its site.", "With 6, 8, 10, 13 in the cell, atoms of the slab move by up to 1.8 Å, which the listed structures don't show. So those energies include a lifting of atoms or a rebuilding of the face, which wasn't searched for itself. They can lie several eV a cell above the lowest, so no further copy's energy is listed between such a row and the next."]}, "run_times": ["a search for a fragment's layers with the learned potential PET-MAD (104 atoms): 5,865 s on 16 vCPUs (AMD EPYC).", "anneals by molecular dynamics, and relaxations with a learned potential, and not DFT, 9 runs (85 to 100 atoms): 94 to 160 s each on one shared H100.", "relaxations with a learned potential, and not DFT, 9 runs (85 to 100 atoms): 1 to 4 s each on one shared H100.", "rev-vdW-DF2 relaxation of a slab in our DFT code, 38 runs (84 to 100 atoms): 24 to 512 s each on 16 vCPUs (AMD EPYC).", "rev-vdW-DF2 single point on a slab in our DFT code, with a search for lower electronic states, 8 runs (84 to 97 atoms): 22 to 483 s each on 16 vCPUs (AMD EPYC).", "r²SCAN+rVV10 single point on a slab in our DFT code, with a search for lower electronic states, 7 runs (84 to 97 atoms): 85 to 225 s each on 16 vCPUs (AMD EPYC).", "optB88-vdW single point on a slab in our DFT code, with a search for lower electronic states, 7 runs (84 to 97 atoms): 35 to 66 s each on 16 vCPUs (AMD EPYC).", "RPBE single point on a slab in our DFT code, with a search for lower electronic states, 7 runs (84 to 97 atoms): 26 to 62 s each on 16 vCPUs (AMD EPYC).", "rev-vdW-DF2 force constants of an adsorbate by finite differences in our DFT code, 6 runs (85 to 97 atoms): 111 to 139 s each on 16 vCPUs (AMD EPYC)."]}